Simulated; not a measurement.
{"formula": "ScPdPtAu", "space_group": "I-4m2", "property": "relaxed structure and formation energy", "method": {"name": "r²SCAN", "program": "dft", "known_error": "On alloys and other crystals with few anions or none in our tests, it missed measured formation enthalpies by 0.05 eV per atom and volumes by 1.5% on average. Its competing phases and elements may have used any of our builds. Put on one zero, their energies agreed within 0.13 meV per atom in nine of ten, but about one magnetic run in fifty ended in another state."}, "notes": ["A learned potential took the relaxation's first steps, and DFT finished it. No distortion of lower symmetry was looked for, except any that an order of spins or orbitals brings, so the crystal may be unstable against one.", "The values with spin–orbit coupling rest on a further run, with no atom moved. All the others leave it out.", "The hull is built from a list of measured and predicted phases of these elements, in the same method. Most of those were relaxed by a learned potential and then loosely by DFT, which in a few left the potential's cell as it was.", "In our tests the cohesive energies of 22 transition metals missed by 0.4 eV per atom on average, and a compound carries its elements' errors in proportion.", "The states at the Fermi level are averaged over about 0.1 eV.", "The formation energy is relative to hcp Sc (ferromagnetic in r²SCAN, unlike the real metal; the moments lower that metal by about 40 meV per Sc atom), fcc Pd (ferromagnetic in r²SCAN, unlike the real metal; the moments lower that metal by about 10 meV per Pd atom), fcc Pt and fcc Au.", "Our list of phases has no other structure of this formula, so none was compared."], "values": {"formation_energy_eV_per_atom": -0.886, "energy_above_hull_meV_per_atom": 41, "cohesive_energy_eV_per_atom": 5.19, "band_gap_eV": 0.0, "states_at_fermi_level_per_eV_per_atom": 0.3, "unenhanced_sommerfeld_coefficient_mJ_per_K2_per_mol_of_atoms": 0.71, "density_g_per_cm3": 13.66, "volume_Å3_per_atom": 16.51, "magnetic_order": "none", "formation_energy_with_spin_orbit_eV_per_atom": -0.877, "band_gap_with_spin_orbit_eV": 0.0, "states_at_fermi_level_with_spin_orbit_per_eV_per_atom": 0.32, "dimensions_of_bonding": 3, "is_polar": false, "nearest_neighbours_Å": {"Pd–Au": 2.84, "Sc–Pd": 2.84, "Sc–Pt": 2.84}, "neighbours": {"Sc": "4 Pd at 2.84 Å, 4 Pt at 2.84 Å and 4 Au at 2.90 Å [cuboctahedron]", "Pd": "4 Sc at 2.84 Å, 4 Au at 2.84 Å and 4 Pt at 2.90 Å [cuboctahedron]", "Pt": "4 Sc at 2.84 Å, 4 Au at 2.84 Å and 4 Pd at 2.90 Å [cuboctahedron]", "Au": "4 Pd at 2.84 Å, 4 Pt at 2.84 Å and 4 Sc at 2.90 Å [cuboctahedron]"}, "lowest_mixture_of_other_formulas": [{"formula": "ScPd2Au", "space_group": "P4/mmm", "share_of_atoms": 0.5, "formation_energy_eV_per_atom": -0.866, "structure_is_from": "OQMD"}, {"formula": "Sc2Pt5Au", "space_group": "Pbam", "share_of_atoms": 0.4, "formation_energy_eV_per_atom": -1.063, "structure_is_by_analogy": true}, {"formula": "ScAu4", "space_group": "I4/m", "share_of_atoms": 0.062, "formation_energy_eV_per_atom": -0.582, "structure_is_from": "the Materials Project"}, {"formula": "ScAu2", "space_group": "I4/mmm", "share_of_atoms": 0.037, "formation_energy_eV_per_atom": -0.874, "structure_is_from": "the Materials Project"}], "energy_above_that_mixture_meV_per_atom": 41}, "structure": {"cell": {"a": 4.1, "c": 7.856}, "sites": [["Sc", "2a", 0, 0, 0], ["Pd", "2c", 0, 0.5, 0.25], ["Pt", "2d", 0, 0.5, 0.75], ["Au", "2b", 0, 0, 0.5]], "relaxed_in": "r²SCAN", "before_relaxation": {"source": "a calculated one from the Alexandria database", "space_group": "I-4m2", "cell": {"a": 4.125, "c": 7.944}, "sites": [["Sc", "2a", 0, 0, 0], ["Pd", "2c", 0, 0.5, 0.25], ["Pt", "2d", 0, 0.5, 0.75], ["Au", "2b", 0, 0, 0.5]]}}, "notes_on_the_results": {"notes": ["No lower state came from starting with parallel spins."]}, "run_times": {"relaxation_and_ground_state": ["The learned potential PET-MAD, first guess at the structure, which DFT may not use (4 atoms): 12 s on 4 vCPUs (AMD EPYC).", "r²SCAN single point, 4 runs (4 atoms): from 5 s (432 k-points, light settings) to 7 s (432 k-points, spin-polarised, light settings) on 4 vCPUs (AMD EPYC), summing to 24 s.", "r²SCAN relaxation (4 atoms, 600 k-points, 5 steps): 10 s on 4 vCPUs (AMD EPYC).", "r²SCAN relaxation (4 atoms, 3,456 k-points, 5 steps): 14 s on 16 vCPUs (AMD EPYC).", "r²SCAN single point with band energies (4 atoms, 800 k-points, bands at 301 k-points): 18 s on 4 vCPUs (AMD EPYC).", "r²SCAN single point with density of states (4 atoms, 2,025 k-points): 16 s on 4 vCPUs (AMD EPYC).", "r²SCAN+SOC single point with density of states (4 atoms, 2,025 k-points): 17 s on 16 vCPUs (AMD EPYC).", "Together these used 14 vCPU-minutes."]}}